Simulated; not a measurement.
{"material": "amorphous Lu₀.₇Al₀.₃O₁.₅ on 4H-SiC", "family": "amorphous insulators on GaN and silicon carbide", "design": {"channel": "4H-SiC", "host": "Lu", "guest": "Al", "share": 0.3, "nitrogen": 0}, "what": "one periodic stack of amorphous Lu₀.₇Al₀.₃O₁.₅ and 4H-SiC(0001), with two interfaces", "formula": "Al12Lu28C120H24O72Si120", "method": "Quenched from the melt with the learned potential PET-MAD, and partly relaxed in r²SCAN with the channel's inner planes held. The barriers use this stack's line-up, HSE06 edges for the channel, and dielectric-dependent PBE0 edges for the vibrating glass. The channel is two mirrored halves, whose backs are capped with hydrogen and face each other across a gap.", "check_against_measurements": {"summary": "Barriers for holes were compared with 18 photoemission values from three groups, mostly of simple oxides on GaN. A change of insulator within one group's values was 0.63 eV off, against 1.03 eV for predicting no change, but among the metal oxides alone it was hardly better than predicting no change. Barriers for electrons failed the same check (1.6 eV off, no better than no change), and oxynitrides, the interface's own dipole and the other properties are unchecked.", "properties": {"barrier for holes": {"bar": "missed, with an error in a change of 0.63 eV, where 0.5 was allowed and predicting no change gives 1.03", "least_change_taken_as_resolved": "0.65 eV"}}, "failed": {"barrier for electrons": "an error in a change of 1.63 eV, against a bar of 0.50 and 1.60 for predicting no change"}}, "known_limit": "Against 12 measured cases on GaN and SiC, ten of this method's conduction edges were within about 0.8 eV, as often high as low. MgO's was about 3 eV too low, and that of an oxide of Al and Ti 1.5 eV too high. So a change in the barrier for electrons between insulators was no better than predicting none.", "caveats": ["By our own rule, a cell is partly crystallised if its cations' strongest Bragg peak is over half a perfect crystal's. Glassy ones have 0.15 to 0.4 of it, and some lie between.", "The hybrid's gaps of these glasses can miss those of real films by about 2 eV either way. Silica's is 9.9 eV against a measured 8.9 (Afanas'ev and Stesmans, 2000), and MgO's barriers on GaN are 2.3 eV for holes and 0.1 for electrons, against a measured 1.2 and 2.8 (Supardan and colleagues, 2019)."], "quench_ps": 13.8, "partly_crystallised": false, "strongest_bragg_peak_of_the_cations": 0.231, "barriers_ev": {"electrons": 0.418, "holes": 2.581}, "r2scan_gap_at_one_k_point_ev": 2.567, "largest_force_left_ev_angstrom": 0.048, "structure_from_learned_potential": {"lattice_angstrom": [[9.228, 5.328, 0.0], [-9.228, 5.328, 0.0], [0.0, 0.0, 44.159]], "sites_fractional": [["Si", 0.9974, 0.5019, 0.6192], ["Si", 0.1624, 0.839, 0.6199], ["Si", 0.0011, 0.0058, 0.6205], ["Si", 0.1635, 0.3371, 0.6189], ["Si", 0.3264, 0.6688, 0.6224], ["Si", 0.3378, 0.1697, 0.6192], ["Si", 0.4938, 0.4992, 0.6204], ["Si", 0.6642, 0.8378, 0.6204], ["Si", 0.4963, 0.0039, 0.6214], ["Si", 0.6639, 0.3359, 0.6204], ["Si", 0.8304, 0.67, 0.6204], ["Si", 0.8325, 0.1695, 0.6213], ["C", 0.164, 0.6708, 0.6065], ["C", 0.3321, 0.0015, 0.6057], ["C", 0.1691, 0.1708, 0.6064], ["C", 0.3302, 0.505, 0.6065], ["C", 0.4951, 0.8355, 0.6078], ["C", 0.5, 0.3366, 0.6055], ["C", 0.6631, 0.6687, 0.6069], ["C", 0.8328, 0.0029, 0.6065], ["C", 0.6641, 0.1683, 0.607], ["C", 0.8302, 0.5026, 0.6066], ["C", 0.996, 0.8363, 0.6061], ["C", 0.9967, 0.3348, 0.6055], ["Si", 0.1667, 0.6674, 0.5636], ["Si", 0.3335, 0.0001, 0.5632], ["Si", 0.1671, 0.1672, 0.5635], ["Si", 0.3329, 0.5015, 0.5636], ["Si", 0.4987, 0.8336, 0.5641], ["Si", 0.5001, 0.3339, 0.5631], ["Si", 0.6662, 0.6671, 0.5638], ["Si", 0.8333, 0.0004, 0.5637], ["Si", 0.666, 0.1666, 0.5639], ["Si", 0.8325, 0.5003, 0.5635], ["Si", 0.999, 0.8337, 0.5634], ["Si", 0.9991, 0.3332, 0.5632], ["C", 0.1667, 0.5, 0.5494], ["C", 0.3333, 0.8333, 0.5494], ["C", 0.1667, 1.0, 0.5494], ["C", 0.3333, 0.3333, 0.5494], ["C", 0.5, 0.6667, 0.5494], ["C", 0.5, 0.1667, 0.5494], ["C", 0.6667, 0.5, 0.5494], ["C", 0.8333, 0.8333, 0.5494], ["C", 0.6667, 1.0, 0.5494], ["C", 0.8333, 0.3333, 0.5494], ["C", 0.0, 0.6667, 0.5494], ["C", 0.0, 0.1667, 0.5494], ["Si", 0.1667, 0.5, 0.5065], ["Si", 0.3333, 0.8333, 0.5065], ["Si", 0.1667, 1.0, 0.5065], ["Si", 0.3333, 0.3333, 0.5065], ["Si", 0.5, 0.6667, 0.5065], ["Si", 0.5, 0.1667, 0.5065], ["Si", 0.6667, 0.5, 0.5065], ["Si", 0.8333, 0.8333, 0.5065], ["Si", 0.6667, 1.0, 0.5065], ["Si", 0.8333, 0.3333, 0.5065], ["Si", 0.0, 0.6667, 0.5065], ["Si", 0.0, 0.1667, 0.5065], ["C", 0.1667, 0.6667, 0.4923], ["C", 0.3333, 0.0, 0.4923], ["C", 0.1667, 0.1667, 0.4923], ["C", 0.3333, 0.5, 0.4923], ["C", 0.5, 0.8333, 0.4923], ["C", 0.5, 0.3333, 0.4923], ["C", 0.6667, 0.6667, 0.4923], ["C", 0.8333, 0.0, 0.4923], ["C", 0.6667, 0.1667, 0.4923], ["C", 0.8333, 0.5, 0.4923], ["C", 0.0, 0.8333, 0.4923], ["C", 0.0, 0.3333, 0.4923], ["Si", 0.1667, 0.6667, 0.4495], ["Si", 0.3333, 0.0, 0.4495], ["Si", 0.1667, 0.1667, 0.4495], ["Si", 0.3333, 0.5, 0.4495], ["Si", 0.5, 0.8333, 0.4495], ["Si", 0.5, 0.3333, 0.4495], ["Si", 0.6667, 0.6667, 0.4495], ["Si", 0.8333, 0.0, 0.4495], ["Si", 0.6667, 0.1667, 0.4495], ["Si", 0.8333, 0.5, 0.4495], ["Si", 0.0, 0.8333, 0.4495], ["Si", 0.0, 0.3333, 0.4495], ["C", 1.0, 0.5, 0.4354], ["C", 0.1667, 0.8333, 0.4354], ["C", 0.0, 0.0, 0.4354], ["C", 0.1667, 0.3333, 0.4354], ["C", 0.3333, 0.6667, 0.4354], ["C", 0.3333, 0.1667, 0.4354], ["C", 0.5, 0.5, 0.4354], ["C", 0.6667, 0.8333, 0.4354], ["C", 0.5, 1.0, 0.4354], ["C", 0.6667, 0.3333, 0.4354], ["C", 0.8333, 0.6667, 0.4354], ["C", 0.8333, 0.1667, 0.4354], ["Si", 1.0, 0.5, 0.3925], ["Si", 0.1667, 0.8333, 0.3925], ["Si", 0.0, 0.0, 0.3925], ["Si", 0.1667, 0.3333, 0.3925], ["Si", 0.3333, 0.6667, 0.3925], ["Si", 0.3333, 0.1667, 0.3925], ["Si", 0.5, 0.5, 0.3925], ["Si", 0.6667, 0.8333, 0.3925], ["Si", 0.5, 1.0, 0.3925], ["Si", 0.6667, 0.3333, 0.3925], ["Si", 0.8333, 0.6667, 0.3925], ["Si", 0.8333, 0.1667, 0.3925], ["C", 0.1667, 0.6667, 0.3782], ["C", 0.3333, 0.0, 0.3782], ["C", 0.1667, 0.1667, 0.3782], ["C", 0.3333, 0.5, 0.3782], ["C", 0.5, 0.8333, 0.3782], ["C", 0.5, 0.3333, 0.3782], ["C", 0.6667, 0.6667, 0.3782], ["C", 0.8333, 0.0, 0.3782], ["C", 0.6667, 0.1667, 0.3782], ["C", 0.8333, 0.5, 0.3782], ["C", 0.0, 0.8333, 0.3782], ["C", 0.0, 0.3333, 0.3782], ["H", 0.1667, 0.6667, 0.354], ["H", 0.3333, 0.0, 0.354], ["H", 0.1667, 0.1667, 0.354], ["H", 0.3333, 0.5, 0.354], ["H", 0.5, 0.8333, 0.354], ["H", 0.5, 0.3333, 0.354], ["H", 0.6667, 0.6667, 0.354], ["H", 0.8333, 0.0, 0.354], ["H", 0.6667, 0.1667, 0.354], ["H", 0.8333, 0.5, 0.354], ["H", 0.0, 0.8333, 0.354], ["H", 0.0, 0.3333, 0.354], ["Si", 0.0002, 0.5009, 0.0001], ["Si", 0.1716, 0.8367, 0.9993], ["Si", 0.0009, 0.0005, 0.0006], ["Si", 0.1714, 0.3313, 0.0002], ["Si", 0.3344, 0.6669, 0.9987], ["Si", 0.3346, 0.1675, 0.0014], ["Si", 0.5007, 0.5002, 0.9989], ["Si", 0.6672, 0.8349, 0.0004], ["Si", 0.4999, 0.0007, 0.0007], ["Si", 0.6674, 0.335, 0.9987], ["Si", 0.8342, 0.6678, 0.9976], ["Si", 0.8376, 0.1707, 0.9992], ["C", 0.1676, 0.6684, 0.0134], ["C", 0.3342, 0.0007, 0.0148], ["C", 0.1675, 0.1655, 0.0151], ["C", 0.3345, 0.5004, 0.0136], ["C", 0.4999, 0.8339, 0.0142], ["C", 0.5014, 0.3339, 0.014], ["C", 0.669, 0.6677, 0.0134], ["C", 0.8352, 0.0026, 0.014], ["C", 0.6689, 0.1684, 0.0135], ["C", 0.8333, 0.5017, 0.0133], ["C", 0.0014, 0.8327, 0.0129], ["C", 0.0044, 0.3356, 0.0137], ["Si", 0.1669, 0.6671, 0.0567], ["Si", 0.3332, 0.9998, 0.0574], ["Si", 0.1667, 0.1666, 0.0575], ["Si", 0.3336, 0.5002, 0.0566], ["Si", 0.4998, 0.8332, 0.0569], ["Si", 0.5005, 0.3336, 0.0569], ["Si", 0.6673, 0.6666, 0.0565], ["Si", 0.8335, 0.0006, 0.0569], ["Si", 0.6672, 0.1672, 0.0566], ["Si", 0.8329, 0.5005, 0.0565], ["Si", 0.9999, 0.8326, 0.0566], ["Si", 0.0009, 0.3338, 0.0568], ["C", 0.1667, 0.5, 0.0711], ["C", 0.3333, 0.8333, 0.0711], ["C", 0.1667, 1.0, 0.0711], ["C", 0.3333, 0.3333, 0.0711], ["C", 0.5, 0.6667, 0.0711], ["C", 0.5, 0.1667, 0.0711], ["C", 0.6667, 0.5, 0.0711], ["C", 0.8333, 0.8333, 0.0711], ["C", 0.6667, 1.0, 0.0711], ["C", 0.8333, 0.3333, 0.0711], ["C", 0.0, 0.6667, 0.0711], ["C", 0.0, 0.1667, 0.0711], ["Si", 0.1667, 0.5, 0.114], ["Si", 0.3333, 0.8333, 0.114], ["Si", 0.1667, 1.0, 0.114], ["Si", 0.3333, 0.3333, 0.114], ["Si", 0.5, 0.6667, 0.114], ["Si", 0.5, 0.1667, 0.114], ["Si", 0.6667, 0.5, 0.114], ["Si", 0.8333, 0.8333, 0.114], ["Si", 0.6667, 1.0, 0.114], ["Si", 0.8333, 0.3333, 0.114], ["Si", 0.0, 0.6667, 0.114], ["Si", 0.0, 0.1667, 0.114], ["C", 0.1667, 0.6667, 0.1283], ["C", 0.3333, 0.0, 0.1283], ["C", 0.1667, 0.1667, 0.1283], ["C", 0.3333, 0.5, 0.1283], ["C", 0.5, 0.8333, 0.1283], ["C", 0.5, 0.3333, 0.1283], ["C", 0.6667, 0.6667, 0.1283], ["C", 0.8333, 0.0, 0.1283], ["C", 0.6667, 0.1667, 0.1283], ["C", 0.8333, 0.5, 0.1283], ["C", 0.0, 0.8333, 0.1283], ["C", 0.0, 0.3333, 0.1283], ["Si", 0.1667, 0.6667, 0.1711], ["Si", 0.3333, 0.0, 0.1711], ["Si", 0.1667, 0.1667, 0.1711], ["Si", 0.3333, 0.5, 0.1711], ["Si", 0.5, 0.8333, 0.1711], ["Si", 0.5, 0.3333, 0.1711], ["Si", 0.6667, 0.6667, 0.1711], ["Si", 0.8333, 0.0, 0.1711], ["Si", 0.6667, 0.1667, 0.1711], ["Si", 0.8333, 0.5, 0.1711], ["Si", 0.0, 0.8333, 0.1711], ["Si", 0.0, 0.3333, 0.1711], ["C", 1.0, 0.5, 0.1852], ["C", 0.1667, 0.8333, 0.1852], ["C", 0.0, 0.0, 0.1852], ["C", 0.1667, 0.3333, 0.1852], ["C", 0.3333, 0.6667, 0.1852], ["C", 0.3333, 0.1667, 0.1852], ["C", 0.5, 0.5, 0.1852], ["C", 0.6667, 0.8333, 0.1852], ["C", 0.5, 1.0, 0.1852], ["C", 0.6667, 0.3333, 0.1852], ["C", 0.8333, 0.6667, 0.1852], ["C", 0.8333, 0.1667, 0.1852], ["Si", 1.0, 0.5, 0.2281], ["Si", 0.1667, 0.8333, 0.2281], ["Si", 0.0, 0.0, 0.2281], ["Si", 0.1667, 0.3333, 0.2281], ["Si", 0.3333, 0.6667, 0.2281], ["Si", 0.3333, 0.1667, 0.2281], ["Si", 0.5, 0.5, 0.2281], ["Si", 0.6667, 0.8333, 0.2281], ["Si", 0.5, 1.0, 0.2281], ["Si", 0.6667, 0.3333, 0.2281], ["Si", 0.8333, 0.6667, 0.2281], ["Si", 0.8333, 0.1667, 0.2281], ["C", 0.1667, 0.6667, 0.2424], ["C", 0.3333, 0.0, 0.2424], ["C", 0.1667, 0.1667, 0.2424], ["C", 0.3333, 0.5, 0.2424], ["C", 0.5, 0.8333, 0.2424], ["C", 0.5, 0.3333, 0.2424], ["C", 0.6667, 0.6667, 0.2424], ["C", 0.8333, 0.0, 0.2424], ["C", 0.6667, 0.1667, 0.2424], ["C", 0.8333, 0.5, 0.2424], ["C", 0.0, 0.8333, 0.2424], ["C", 0.0, 0.3333, 0.2424], ["H", 0.1667, 0.6667, 0.2666], ["H", 0.3333, 0.0, 0.2666], ["H", 0.1667, 0.1667, 0.2666], ["H", 0.3333, 0.5, 0.2666], ["H", 0.5, 0.8333, 0.2666], ["H", 0.5, 0.3333, 0.2666], ["H", 0.6667, 0.6667, 0.2666], ["H", 0.8333, 0.0, 0.2666], ["H", 0.6667, 0.1667, 0.2666], ["H", 0.8333, 0.5, 0.2666], ["H", 0.0, 0.8333, 0.2666], ["H", 0.0, 0.3333, 0.2666], ["O", 0.1679, 0.7576, 0.8683], ["Lu", 0.0434, 0.3598, 0.9325], ["Lu", 0.4966, 0.7854, 0.9298], ["O", 0.7032, 0.5369, 0.7124], ["Lu", 0.6729, 0.1673, 0.9333], ["O", 0.0731, 0.3576, 0.776], ["O", 0.5021, 0.4943, 0.9626], ["Lu", 0.5321, 0.4314, 0.7422], ["O", 0.6585, 0.8422, 0.6575], ["O", 0.7873, 0.8747, 0.7134], ["O", 0.4271, 0.7335, 0.8826], ["O", 0.4879, 0.0123, 0.6599], ["Al", 0.4989, 0.1421, 0.8804], ["Lu", 0.6987, 0.0145, 0.6901], ["Lu", 0.6312, 0.7458, 0.8659], ["O", 0.6083, 0.2975, 0.7672], ["O", 0.9277, 0.9658, 0.7929], ["Lu", 0.1898, 0.1481, 0.8739], ["O", 0.1402, 0.5654, 0.9105], ["O", 0.1567, 0.338, 0.6559], ["O", 0.445, 0.0225, 0.9109], ["O", 0.8471, 0.1868, 0.9622], ["Lu", 0.8427, 0.321, 0.761], ["Lu", 0.8521, 0.1069, 0.8787], ["O", 0.1976, 0.7252, 0.7976], ["O", 0.3278, 0.3704, 0.8844], ["O", 0.8727, 0.9082, 0.8805], ["Al", 0.4995, 0.6163, 0.7923], ["O", 0.6569, 0.3319, 0.6582], ["O", 0.2678, 0.1486, 0.7743], ["O", 0.4928, 0.8727, 0.716], ["Al", 0.3272, 0.014, 0.9409], ["O", 0.463, 0.0368, 0.801], ["O", 0.071, 0.9084, 0.8416], ["O", 0.6496, 0.1454, 0.8615], ["Lu", 0.1321, 0.4706, 0.6886], ["O", 0.7285, 0.9392, 0.837], ["O", 0.3658, 0.1085, 0.8534], ["O", 0.0438, 0.1687, 0.9116], ["O", 0.2453, 0.6106, 0.7353], ["Al", 0.2179, 0.436, 0.7504], ["O", 0.6011, 0.3125, 0.8998], ["O", 0.0064, 0.0042, 0.9631], ["O", 0.636, 0.6874, 0.9121], ["O", 0.9963, 0.5, 0.9627], ["O", 0.8802, 0.6216, 0.8954], ["Lu", 0.8303, 0.8843, 0.929], ["Al", 0.2389, 0.6429, 0.8779], ["O", 0.3357, 0.6696, 0.9623], ["Lu", 0.4475, 0.2348, 0.8105], ["O", 0.6675, 0.3376, 0.9614], ["Al", 0.9055, 0.9278, 0.8356], ["Lu", 0.6758, 0.0855, 0.8168], ["O", 0.3672, 0.4648, 0.7721], ["O", 0.1613, 0.8567, 0.6566], ["O", 0.3595, 0.1725, 0.6564], ["Lu", 0.2586, 0.8936, 0.8301], ["Lu", 0.0352, 0.667, 0.932], ["O", 0.8637, 0.296, 0.9015], ["Lu", 0.8413, 0.4837, 0.6894], ["Al", 0.2592, 0.0813, 0.7384], ["O", 0.633, 0.39, 0.8328], ["Lu", 0.9747, 0.8511, 0.6899], ["O", 0.6247, 0.1669, 0.7084], ["Al", 0.1555, 0.1469, 0.9423], ["Al", 0.9685, 0.7285, 0.8614], ["O", 0.6688, 0.8402, 0.9638], ["Lu", 0.209, 0.2062, 0.6838], ["Lu", 0.0593, 0.5046, 0.8142], ["O", 0.0521, 0.7057, 0.7062], ["O", 0.1723, 0.3069, 0.9629], ["Lu", 0.5196, 0.0566, 0.7509], ["O", 0.4866, 0.0047, 0.9634], ["O", 0.8296, 0.1653, 0.6577], ["O", 0.8063, 0.7252, 0.8386], ["O", 0.6994, 0.9819, 0.9129], ["O", 0.8288, 0.6713, 0.6582], ["O", 0.9435, 0.3997, 0.7176], ["Lu", 0.2951, 0.8331, 0.6883], ["O", 0.2886, 0.2947, 0.8265], ["O", 0.2889, 0.9317, 0.7367], ["Lu", 0.7758, 0.5619, 0.8062], ["O", 0.3188, 0.1543, 0.9638], ["O", 0.483, 0.595, 0.7201], ["O", 0.4018, 0.2187, 0.7136], ["O", 0.2002, 0.5078, 0.8489], ["Lu", 0.758, 0.8806, 0.7619], ["Lu", 0.116, 0.7034, 0.753], ["O", 0.1932, 0.3428, 0.717], ["O", 0.1094, 0.033, 0.7163], ["O", 0.0194, 0.0194, 0.6575], ["O", 0.8495, 0.2987, 0.8127], ["O", 0.2065, 0.0472, 0.916], ["O", 0.8403, 0.671, 0.9592], ["O", 0.6591, 0.6293, 0.776], ["O", 0.9251, 0.5435, 0.7744], ["O", 0.3058, 0.6689, 0.6604], ["O", 0.5174, 0.7716, 0.7729], ["Al", 0.3304, 0.447, 0.85], ["O", 0.7245, 0.0737, 0.7644], ["Lu", 0.6297, 0.6563, 0.6848], ["Lu", 0.6416, 0.4994, 0.9302], ["Lu", 0.7812, 0.3919, 0.8681], ["O", 0.9345, 0.5715, 0.8391], ["O", 0.4825, 0.4897, 0.6568], ["O", 0.0122, 0.1303, 0.843], ["Lu", 0.1052, 0.186, 0.7981], ["Al", 0.5127, 0.1911, 0.681], ["Al", 0.4406, 0.7151, 0.7366], ["O", 0.1861, 0.8493, 0.9608], ["O", 0.9952, 0.4979, 0.6559], ["O", 0.4838, 0.5926, 0.8311]]}, "structure_after_r2scan": {"lattice_angstrom": [[9.228, 5.328, 0.0], [-9.228, 5.328, 0.0], [0.0, 0.0, 44.159]], "sites_fractional": [["Si", 0.9983, 0.4994, 0.6196], ["Si", 0.163, 0.8372, 0.6201], ["Si", 0.0006, 0.0032, 0.6208], ["Si", 0.1637, 0.3344, 0.6191], ["Si", 0.3268, 0.6662, 0.6225], ["Si", 0.3385, 0.1679, 0.6193], ["Si", 0.4939, 0.4969, 0.6206], ["Si", 0.6641, 0.835, 0.6206], ["Si", 0.4965, 0.0016, 0.6214], ["Si", 0.6638, 0.3334, 0.6204], ["Si", 0.8305, 0.6667, 0.6205], ["Si", 0.8322, 0.1673, 0.6215], ["C", 0.1642, 0.6691, 0.6067], ["C", 0.3323, 0.9997, 0.6058], ["C", 0.169, 0.1684, 0.6066], ["C", 0.3303, 0.5026, 0.6066], ["C", 0.4956, 0.8336, 0.6079], ["C", 0.5003, 0.3349, 0.6055], ["C", 0.6634, 0.6667, 0.607], ["C", 0.8326, 0.0009, 0.6068], ["C", 0.6642, 0.1664, 0.6071], ["C", 0.8309, 0.5, 0.6068], ["C", 0.9962, 0.8342, 0.6064], ["C", 0.9971, 0.3326, 0.6057], ["Si", 0.1667, 0.6671, 0.5638], ["Si", 0.3335, 0.9998, 0.5633], ["Si", 0.1672, 0.1668, 0.5636], ["Si", 0.3328, 0.501, 0.5638], ["Si", 0.4987, 0.8332, 0.5642], ["Si", 0.5002, 0.3336, 0.5632], ["Si", 0.6662, 0.6667, 0.5639], ["Si", 0.8333, 0.0, 0.5639], ["Si", 0.666, 0.1663, 0.5639], ["Si", 0.8326, 0.4998, 0.5637], ["Si", 0.999, 0.8333, 0.5636], ["Si", 0.9991, 0.3328, 0.5634], ["C", 0.1667, 0.5, 0.5494], ["C", 0.3333, 0.8333, 0.5494], ["C", 0.1667, 1.0, 0.5494], ["C", 0.3333, 0.3333, 0.5494], ["C", 0.5, 0.6667, 0.5494], ["C", 0.5, 0.1667, 0.5494], ["C", 0.6667, 0.5, 0.5494], ["C", 0.8333, 0.8333, 0.5494], ["C", 0.6667, 1.0, 0.5494], ["C", 0.8333, 0.3333, 0.5494], ["C", 0.0, 0.6667, 0.5494], ["C", 0.0, 0.1667, 0.5494], ["Si", 0.1667, 0.5, 0.5065], ["Si", 0.3333, 0.8333, 0.5065], ["Si", 0.1667, 1.0, 0.5065], ["Si", 0.3333, 0.3333, 0.5065], ["Si", 0.5, 0.6667, 0.5065], ["Si", 0.5, 0.1667, 0.5065], ["Si", 0.6667, 0.5, 0.5065], ["Si", 0.8333, 0.8333, 0.5065], ["Si", 0.6667, 1.0, 0.5065], ["Si", 0.8333, 0.3333, 0.5065], ["Si", 0.0, 0.6667, 0.5065], ["Si", 0.0, 0.1667, 0.5065], ["C", 0.1667, 0.6667, 0.4923], ["C", 0.3333, 0.0, 0.4923], ["C", 0.1667, 0.1667, 0.4923], ["C", 0.3333, 0.5, 0.4923], ["C", 0.5, 0.8333, 0.4923], ["C", 0.5, 0.3333, 0.4923], ["C", 0.6667, 0.6667, 0.4923], ["C", 0.8333, 0.0, 0.4923], ["C", 0.6667, 0.1667, 0.4923], ["C", 0.8333, 0.5, 0.4923], ["C", 0.0, 0.8333, 0.4923], ["C", 0.0, 0.3333, 0.4923], ["Si", 0.1667, 0.6667, 0.4495], ["Si", 0.3333, 0.0, 0.4495], ["Si", 0.1667, 0.1667, 0.4495], ["Si", 0.3333, 0.5, 0.4495], ["Si", 0.5, 0.8333, 0.4495], ["Si", 0.5, 0.3333, 0.4495], ["Si", 0.6667, 0.6667, 0.4495], ["Si", 0.8333, 0.0, 0.4495], ["Si", 0.6667, 0.1667, 0.4495], ["Si", 0.8333, 0.5, 0.4495], ["Si", 0.0, 0.8333, 0.4495], ["Si", 0.0, 0.3333, 0.4495], ["C", 1.0, 0.5, 0.4354], ["C", 0.1667, 0.8333, 0.4354], ["C", 0.0, 0.0, 0.4354], ["C", 0.1667, 0.3333, 0.4354], ["C", 0.3333, 0.6667, 0.4354], ["C", 0.3333, 0.1667, 0.4354], ["C", 0.5, 0.5, 0.4354], ["C", 0.6667, 0.8333, 0.4354], ["C", 0.5, 1.0, 0.4354], ["C", 0.6667, 0.3333, 0.4354], ["C", 0.8333, 0.6667, 0.4354], ["C", 0.8333, 0.1667, 0.4354], ["Si", 1.0, 0.5, 0.3925], ["Si", 0.1667, 0.8333, 0.3925], ["Si", 0.0, 0.0, 0.3925], ["Si", 0.1667, 0.3333, 0.3925], ["Si", 0.3333, 0.6667, 0.3925], ["Si", 0.3333, 0.1667, 0.3925], ["Si", 0.5, 0.5, 0.3925], ["Si", 0.6667, 0.8333, 0.3925], ["Si", 0.5, 1.0, 0.3925], ["Si", 0.6667, 0.3333, 0.3925], ["Si", 0.8333, 0.6667, 0.3925], ["Si", 0.8333, 0.1667, 0.3925], ["C", 0.1667, 0.6667, 0.3782], ["C", 0.3333, 0.0, 0.3782], ["C", 0.1667, 0.1667, 0.3782], ["C", 0.3333, 0.5, 0.3782], ["C", 0.5, 0.8333, 0.3782], ["C", 0.5, 0.3333, 0.3782], ["C", 0.6667, 0.6667, 0.3782], ["C", 0.8333, 0.0, 0.3782], ["C", 0.6667, 0.1667, 0.3782], ["C", 0.8333, 0.5, 0.3782], ["C", 0.0, 0.8333, 0.3782], ["C", 0.0, 0.3333, 0.3782], ["H", 0.1667, 0.6667, 0.354], ["H", 0.3333, 0.0, 0.354], ["H", 0.1667, 0.1667, 0.354], ["H", 0.3333, 0.5, 0.354], ["H", 0.5, 0.8333, 0.354], ["H", 0.5, 0.3333, 0.354], ["H", 0.6667, 0.6667, 0.354], ["H", 0.8333, 0.0, 0.354], ["H", 0.6667, 0.1667, 0.354], ["H", 0.8333, 0.5, 0.354], ["H", 0.0, 0.8333, 0.354], ["H", 0.0, 0.3333, 0.354], ["Si", 0.0008, 0.4982, 0.0004], ["Si", 0.1715, 0.8341, 0.9998], ["Si", 0.0011, 0.9983, 0.0009], ["Si", 0.1717, 0.3288, 0.0004], ["Si", 0.335, 0.6656, 0.999], ["Si", 0.3347, 0.1652, 0.0015], ["Si", 0.5009, 0.4979, 0.9991], ["Si", 0.6673, 0.8323, 0.0006], ["Si", 0.5001, 0.9992, 0.0012], ["Si", 0.6677, 0.3322, 0.9991], ["Si", 0.8346, 0.6653, 0.9979], ["Si", 0.8377, 0.1684, 0.9996], ["C", 0.1678, 0.6663, 0.0136], ["C", 0.3341, 0.9989, 0.0151], ["C", 0.1678, 0.1634, 0.0153], ["C", 0.3348, 0.4986, 0.0136], ["C", 0.5007, 0.8326, 0.0144], ["C", 0.5015, 0.3318, 0.0141], ["C", 0.6691, 0.6654, 0.0135], ["C", 0.8353, 0.0003, 0.0141], ["C", 0.6692, 0.1665, 0.0138], ["C", 0.834, 0.4995, 0.0134], ["C", 0.0016, 0.8309, 0.0131], ["C", 0.0048, 0.3334, 0.0139], ["Si", 0.1669, 0.6667, 0.0567], ["Si", 0.3331, 0.9995, 0.0574], ["Si", 0.1668, 0.1661, 0.0575], ["Si", 0.3335, 0.4998, 0.0566], ["Si", 0.5, 0.833, 0.0569], ["Si", 0.5004, 0.3331, 0.0568], ["Si", 0.6673, 0.666, 0.0565], ["Si", 0.8335, 0.0002, 0.0569], ["Si", 0.6672, 0.1667, 0.0568], ["Si", 0.833, 0.5001, 0.0565], ["Si", 0.9999, 0.8322, 0.0566], ["Si", 0.0011, 0.3334, 0.0568], ["C", 0.1667, 0.5, 0.0711], ["C", 0.3333, 0.8333, 0.0711], ["C", 0.1667, 1.0, 0.0711], ["C", 0.3333, 0.3333, 0.0711], ["C", 0.5, 0.6667, 0.0711], ["C", 0.5, 0.1667, 0.0711], ["C", 0.6667, 0.5, 0.0711], ["C", 0.8333, 0.8333, 0.0711], ["C", 0.6667, 1.0, 0.0711], ["C", 0.8333, 0.3333, 0.0711], ["C", 0.0, 0.6667, 0.0711], ["C", 0.0, 0.1667, 0.0711], ["Si", 0.1667, 0.5, 0.114], ["Si", 0.3333, 0.8333, 0.114], ["Si", 0.1667, 1.0, 0.114], ["Si", 0.3333, 0.3333, 0.114], ["Si", 0.5, 0.6667, 0.114], ["Si", 0.5, 0.1667, 0.114], ["Si", 0.6667, 0.5, 0.114], ["Si", 0.8333, 0.8333, 0.114], ["Si", 0.6667, 1.0, 0.114], ["Si", 0.8333, 0.3333, 0.114], ["Si", 0.0, 0.6667, 0.114], ["Si", 0.0, 0.1667, 0.114], ["C", 0.1667, 0.6667, 0.1283], ["C", 0.3333, 0.0, 0.1283], ["C", 0.1667, 0.1667, 0.1283], ["C", 0.3333, 0.5, 0.1283], ["C", 0.5, 0.8333, 0.1283], ["C", 0.5, 0.3333, 0.1283], ["C", 0.6667, 0.6667, 0.1283], ["C", 0.8333, 0.0, 0.1283], ["C", 0.6667, 0.1667, 0.1283], ["C", 0.8333, 0.5, 0.1283], ["C", 0.0, 0.8333, 0.1283], ["C", 0.0, 0.3333, 0.1283], ["Si", 0.1667, 0.6667, 0.1711], ["Si", 0.3333, 0.0, 0.1711], ["Si", 0.1667, 0.1667, 0.1711], ["Si", 0.3333, 0.5, 0.1711], ["Si", 0.5, 0.8333, 0.1711], ["Si", 0.5, 0.3333, 0.1711], ["Si", 0.6667, 0.6667, 0.1711], ["Si", 0.8333, 0.0, 0.1711], ["Si", 0.6667, 0.1667, 0.1711], ["Si", 0.8333, 0.5, 0.1711], ["Si", 0.0, 0.8333, 0.1711], ["Si", 0.0, 0.3333, 0.1711], ["C", 1.0, 0.5, 0.1852], ["C", 0.1667, 0.8333, 0.1852], ["C", 0.0, 0.0, 0.1852], ["C", 0.1667, 0.3333, 0.1852], ["C", 0.3333, 0.6667, 0.1852], ["C", 0.3333, 0.1667, 0.1852], ["C", 0.5, 0.5, 0.1852], ["C", 0.6667, 0.8333, 0.1852], ["C", 0.5, 1.0, 0.1852], ["C", 0.6667, 0.3333, 0.1852], ["C", 0.8333, 0.6667, 0.1852], ["C", 0.8333, 0.1667, 0.1852], ["Si", 1.0, 0.5, 0.2281], ["Si", 0.1667, 0.8333, 0.2281], ["Si", 0.0, 0.0, 0.2281], ["Si", 0.1667, 0.3333, 0.2281], ["Si", 0.3333, 0.6667, 0.2281], ["Si", 0.3333, 0.1667, 0.2281], ["Si", 0.5, 0.5, 0.2281], ["Si", 0.6667, 0.8333, 0.2281], ["Si", 0.5, 1.0, 0.2281], ["Si", 0.6667, 0.3333, 0.2281], ["Si", 0.8333, 0.6667, 0.2281], ["Si", 0.8333, 0.1667, 0.2281], ["C", 0.1667, 0.6667, 0.2424], ["C", 0.3333, 0.0, 0.2424], ["C", 0.1667, 0.1667, 0.2424], ["C", 0.3333, 0.5, 0.2424], ["C", 0.5, 0.8333, 0.2424], ["C", 0.5, 0.3333, 0.2424], ["C", 0.6667, 0.6667, 0.2424], ["C", 0.8333, 0.0, 0.2424], ["C", 0.6667, 0.1667, 0.2424], ["C", 0.8333, 0.5, 0.2424], ["C", 0.0, 0.8333, 0.2424], ["C", 0.0, 0.3333, 0.2424], ["H", 0.1667, 0.6667, 0.2666], ["H", 0.3333, 0.0, 0.2666], ["H", 0.1667, 0.1667, 0.2666], ["H", 0.3333, 0.5, 0.2666], ["H", 0.5, 0.8333, 0.2666], ["H", 0.5, 0.3333, 0.2666], ["H", 0.6667, 0.6667, 0.2666], ["H", 0.8333, 0.0, 0.2666], ["H", 0.6667, 0.1667, 0.2666], ["H", 0.8333, 0.5, 0.2666], ["H", 0.0, 0.8333, 0.2666], ["H", 0.0, 0.3333, 0.2666], ["O", 0.1707, 0.7438, 0.8676], ["Lu", 0.0418, 0.3512, 0.9329], ["Lu", 0.4984, 0.7745, 0.9295], ["O", 0.709, 0.5314, 0.7127], ["Lu", 0.672, 0.1584, 0.9336], ["O", 0.0761, 0.3456, 0.776], ["O", 0.5033, 0.4907, 0.9628], ["Lu", 0.5365, 0.4215, 0.7418], ["O", 0.6583, 0.8365, 0.6578], ["O", 0.7903, 0.8651, 0.7132], ["O", 0.4288, 0.719, 0.8822], ["O", 0.4883, 0.008, 0.6602], ["Al", 0.4986, 0.1261, 0.8805], ["Lu", 0.7031, 0.0079, 0.6901], ["Lu", 0.633, 0.7305, 0.866], ["O", 0.6109, 0.2893, 0.7678], ["O", 0.9284, 0.9472, 0.7929], ["Lu", 0.1896, 0.1342, 0.874], ["O", 0.1453, 0.558, 0.9111], ["O", 0.159, 0.3326, 0.6562], ["O", 0.4425, 0.0073, 0.9112], ["O", 0.8465, 0.1841, 0.9626], ["Lu", 0.8447, 0.3092, 0.7608], ["Lu", 0.8535, 0.0948, 0.8791], ["O", 0.2002, 0.7109, 0.7974], ["O", 0.3333, 0.3565, 0.884], ["O", 0.8767, 0.8965, 0.8812], ["Al", 0.5013, 0.6029, 0.7922], ["O", 0.657, 0.3277, 0.6583], ["O", 0.2673, 0.1325, 0.7746], ["O", 0.4955, 0.8657, 0.7163], ["Al", 0.328, 0.0068, 0.9414], ["O", 0.466, 0.0248, 0.8011], ["O", 0.072, 0.8934, 0.8416], ["O", 0.6493, 0.1306, 0.8614], ["Lu", 0.138, 0.4669, 0.6886], ["O", 0.7297, 0.9241, 0.8374], ["O", 0.3666, 0.0946, 0.8536], ["O", 0.0484, 0.1631, 0.9116], ["O", 0.249, 0.5995, 0.736], ["Al", 0.2215, 0.4243, 0.7505], ["O", 0.6016, 0.2963, 0.9005], ["O", 0.0065, 0.0005, 0.9634], ["O", 0.6365, 0.676, 0.9126], ["O", 0.9989, 0.4957, 0.9631], ["O", 0.883, 0.6088, 0.8957], ["Lu", 0.8318, 0.8707, 0.9298], ["Al", 0.2406, 0.6291, 0.8778], ["O", 0.3381, 0.6706, 0.9626], ["Lu", 0.4484, 0.222, 0.8106], ["O", 0.6682, 0.3321, 0.9618], ["Al", 0.9069, 0.9129, 0.8358], ["Lu", 0.6782, 0.071, 0.8167], ["O", 0.3703, 0.4499, 0.7721], ["O", 0.163, 0.8542, 0.657], ["O", 0.361, 0.1695, 0.6567], ["Lu", 0.2596, 0.8803, 0.8295], ["Lu", 0.0394, 0.6611, 0.9324], ["O", 0.8648, 0.2852, 0.9015], ["Lu", 0.8408, 0.4702, 0.6894], ["Al", 0.2601, 0.0698, 0.7383], ["O", 0.6315, 0.3773, 0.8334], ["Lu", 0.9791, 0.8408, 0.6894], ["O", 0.6294, 0.1636, 0.7086], ["Al", 0.1566, 0.1407, 0.9424], ["Al", 0.971, 0.7135, 0.8613], ["O", 0.6693, 0.8349, 0.964], ["Lu", 0.206, 0.1952, 0.6836], ["Lu", 0.0619, 0.4911, 0.8141], ["O", 0.0565, 0.696, 0.706], ["O", 0.1721, 0.3017, 0.9632], ["Lu", 0.5224, 0.048, 0.751], ["O", 0.4874, 0.0056, 0.9641], ["O", 0.8287, 0.1628, 0.6581], ["O", 0.8082, 0.7098, 0.8391], ["O", 0.7017, 0.9725, 0.9134], ["O", 0.8288, 0.6644, 0.6583], ["O", 0.9492, 0.3942, 0.7181], ["Lu", 0.2983, 0.8292, 0.688], ["O", 0.2877, 0.2801, 0.8263], ["O", 0.2909, 0.9207, 0.7372], ["Lu", 0.7757, 0.5452, 0.8062], ["O", 0.3184, 0.1491, 0.9639], ["O", 0.4872, 0.5873, 0.7204], ["O", 0.4035, 0.2073, 0.7138], ["O", 0.2014, 0.493, 0.8492], ["Lu", 0.7589, 0.8662, 0.7615], ["Lu", 0.1177, 0.69, 0.7527], ["O", 0.1932, 0.3318, 0.717], ["O", 0.11, 0.0215, 0.7165], ["O", 0.0171, 0.013, 0.658], ["O", 0.8514, 0.285, 0.8127], ["O", 0.2057, 0.0365, 0.9165], ["O", 0.8415, 0.6668, 0.9593], ["O", 0.6624, 0.6176, 0.7764], ["O", 0.9283, 0.5311, 0.7748], ["O", 0.3078, 0.6651, 0.6606], ["O", 0.5197, 0.759, 0.7731], ["Al", 0.3323, 0.4326, 0.8498], ["O", 0.7268, 0.0616, 0.7642], ["Lu", 0.6333, 0.6504, 0.6848], ["Lu", 0.641, 0.4877, 0.9309], ["Lu", 0.7809, 0.3786, 0.8685], ["O", 0.9356, 0.5559, 0.8393], ["O", 0.4841, 0.4872, 0.657], ["O", 0.0125, 0.1146, 0.8428], ["Lu", 0.1046, 0.1709, 0.7977], ["Al", 0.5148, 0.1846, 0.6807], ["Al", 0.4436, 0.707, 0.7365], ["O", 0.186, 0.8444, 0.9614], ["O", 0.9981, 0.4933, 0.6564], ["O", 0.4853, 0.5785, 0.831]]}, "definitions": "The barrier for holes is the channel's valence edge less the insulator's, and that for electrons is the insulator's conduction edge less the channel's. By our own rule, the glass's valence edge passes over one filled level for every 20 anions, which in oxides usually puts it 0.2 to 0.7 eV under the highest, and with nitrogen can put it further. Its conduction edge passes over up to as many empty levels that are spread over fewer than ten atoms.", "run_times": ["r²SCAN and HSE06 on the channel's crystal (8 atoms): 8 s on 16 vCPUs (Intel Xeon).", "melt, quench and vibrations of the glass with PET-MAD, 6 runs (100 atoms): 756 to 827 s each on 4 vCPUs (Intel Xeon).", "r²SCAN relaxation of the glass in the DFT code, 6 runs (100 atoms): 204 to 992 s each on 16 vCPUs (AMD EPYC, Intel Xeon).", "levels of the glass in the DFT code, once with HSE06 and twice with dielectric-dependent PBE0, 6 runs (100 atoms): 397 to 577 s each on 16 vCPUs (AMD EPYC).", "melt and quench of the insulator on the channel with PET-MAD, 10 runs (280 atoms): 597 to 1,494 s each on 16 vCPUs (AMD EPYC, Intel Xeon).", "r²SCAN relaxation of the stack in the DFT code, 10 runs (376 atoms): 216 to 457 s each on 16 vCPUs (AMD EPYC, Intel Xeon)."]}